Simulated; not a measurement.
{"formula": "RuRh2Pd2", "space_group": "P-3m1", "property": "plasma frequency and Fermi velocity", "method": {"name": "r²SCAN", "program": "The DFT code and BoltzTraP2 26.3.1", "known_error": "In our tests on 28 metals, its plasma frequencies missed the measured ones by 13% in the median and were mostly too high, most of all in the magnets Fe and FeSn, at 1.7 and 2.6 times the measured."}, "notes": ["BoltzTraP2 interpolated the bands from 294 irreducible k-points. The sums over the Fermi surface are at 300 K, without spin–orbit coupling. The plasma frequency is Drude's, unscreened. All electrons are taken to have one mean free path λ, which isn't calculated. Correlations that make electrons heavier are left out."], "structure": {"cell": {"a": 2.704, "c": 11.176}, "sites": [["Ru", "1a", 0, 0, 0], ["Rh", "2d", "1/3", "2/3", 0.1897], ["Pd", "2d", "1/3", "2/3", 0.6055]], "relaxed_in": "r²SCAN", "starting_structure": "a calculated one from the Alexandria database"}, "values": {"plasma_frequency_eV": 6.71, "rms_fermi_velocity_1e5_m_per_s": 4.75, "resistivity_times_mean_free_path_1e-16_ohm_m2": 5.64, "lowest_plasma_frequency_eV": 4.4, "highest_plasma_frequency_eV": 7.61, "resistivity_times_mean_free_path_along_best_axis_1e-16_ohm_m2": 4.36, "resistivity_times_mean_free_path_along_worst_axis_1e-16_ohm_m2": 13.7}, "ground_state": {"method": "r²SCAN", "program": "dft", "energy_above_hull_meV_per_atom": 28, "magnetic_order": "none"}, "notes_on_the_results": {"notes": ["The plasma frequency is 7.61 eV in the ab plane and 4.40 along c, with a root mean square of 6.71. On their own k-mesh, these sums have 1.08 states per eV and atom at the Fermi level.", "The resistivity times λ is 4.36 × 10⁻¹⁶ Ω m² in the ab plane and 13.7 along c, with a harmonic mean of 5.64."]}, "run_times": {"this_property": ["r²SCAN single point with band energies, 3 runs (5 atoms, 900 k-points): from 15 s (bands at 147 k-points) to 21 s (bands at 320 k-points) on 4 vCPUs (AMD EPYC), summing to 52 s.", "BoltzTraP2, band interpolation and Boltzmann transport, 2 runs (5 atoms, 11 bands): 15 s (147 irreducible k-points) and 15 s (294 irreducible k-points) on 4 vCPUs (Intel Xeon).", "Together these used 5.5 vCPU-minutes."]}}